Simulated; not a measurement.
{"series": "A free film of anatase (I4₁/amd) TiO2 with (101) faces, 6 layers of cations thick, at its crystal's own lattice, bare", "what_changes": "the cell, in which a larger one allows more reconstructions", "about": "These values are gathered from the members' own records, and the series may have further members that aren't given here. A pair of members is compared in the methods that have both. The methods disagree on it if two put it in opposite orders, each by more than any stated margin, and it's otherwise too close to tell if one is within that margin. Signs are counted likewise. A percentage is null where the mean size is within the margin. Agreement between methods doesn't show that they're right.", "quantities": [{"quantity": "the mean surface energy of its two faces, in J/m²", "methods_and_checks": ["Single points, in VASP unless another code is named, on r²SCAN+rVV10 structures that the learned potential PET-MAD searched, at 0 K with static nuclei. One-shot HSE06 is HSE06's energy and levels on r²SCAN+rVV10's orbitals, without self-consistency. r²SCAN+rVV10's bare surface energies, as means over Wulff shapes, against 17 measured on oxides, nearly all by calorimetry on powders: 28% off on average (our mark is 25%), and 7 are too large in size; the changes between them are 79% off (mark 50%), and 37 of 49 go the right way. This missed our marks. The measurements disagree too: monoclinic ZrO2 has 3.45 J/m² by its heat of solution (Radha et al., 2009), and 1.93 by that of adsorbing water (Drazin and Castro, 2015). r²SCAN+rVV10's shifts of the outer atoms, against 18 from diffraction on TiO2, Al2O3, MgO and ZnO: 64% off on average (our mark is 40%), and 12 are too large in size; 16 of 18 have the right sign. This missed our marks. A search with twice the effort, from another seed, found a lower form, by over 0.02 J/m², in 0 of 40 bare films that keep their phase. The largest gain was 0.00 J/m², or 0% of their mean surface energy. The records give the forms so found, but a film with no such start may have missed as much."], "members": [{"member": "1×1", "r²SCAN+rVV10": 0.859, "r²SCAN": 0.68, "PBEsol": 0.599, "LDA": 0.798, "one-shot HSE06": 0.591, "HSE06": 0.602, "PBEsol in Quantum ESPRESSO": 0.622}, {"member": "2×1", "r²SCAN+rVV10": 0.858, "r²SCAN": 0.68, "PBEsol": 0.598, "LDA": 0.798, "one-shot HSE06": 0.587}], "agreement": {"margin": 0.02, "all methods": {"on_each_member's_sign": {"agree": 2, "disagree": 0}, "on_each_pair's_order": {"agree": 0, "disagree": 0, "too_close_to_tell": 1}}, "r²SCAN against r²SCAN+rVV10": {"on_each_member's_sign": {"agree": 2, "disagree": 0}, "on_each_pair's_order": {"agree": 0, "disagree": 0, "too_close_to_tell": 1}, "mean_difference": -0.178, "mean_absolute_difference_as_percent_of_the_mean_size": 20.8, "mean_absolute_difference_in_changes_between_members_as_percent_of_their_mean_size": null}, "PBEsol against r²SCAN+rVV10": {"on_each_member's_sign": {"agree": 2, "disagree": 0}, "on_each_pair's_order": {"agree": 0, "disagree": 0, "too_close_to_tell": 1}, "mean_difference": -0.26, "mean_absolute_difference_as_percent_of_the_mean_size": 30.3, "mean_absolute_difference_in_changes_between_members_as_percent_of_their_mean_size": null}, "LDA against r²SCAN+rVV10": {"on_each_member's_sign": {"agree": 2, "disagree": 0}, "on_each_pair's_order": {"agree": 0, "disagree": 0, "too_close_to_tell": 1}, "mean_difference": -0.0605, "mean_absolute_difference_as_percent_of_the_mean_size": 7.0, "mean_absolute_difference_in_changes_between_members_as_percent_of_their_mean_size": null}, "one-shot HSE06 against r²SCAN+rVV10": {"on_each_member's_sign": {"agree": 2, "disagree": 0}, "on_each_pair's_order": {"agree": 0, "disagree": 0, "too_close_to_tell": 1}, "mean_difference": -0.27, "mean_absolute_difference_as_percent_of_the_mean_size": 31.4, "mean_absolute_difference_in_changes_between_members_as_percent_of_their_mean_size": null}}}, {"quantity": "the film's energy over the compound's usual crystal, in meV per cation", "methods_and_checks": ["Single points, in VASP unless another code is named, on r²SCAN+rVV10 structures that the learned potential PET-MAD searched, at 0 K with static nuclei. One-shot HSE06 is HSE06's energy and levels on r²SCAN+rVV10's orbitals, without self-consistency. r²SCAN+rVV10's bare surface energies, as means over Wulff shapes, against 17 measured on oxides, nearly all by calorimetry on powders: 28% off on average (our mark is 25%), and 7 are too large in size; the changes between them are 79% off (mark 50%), and 37 of 49 go the right way. This missed our marks. The measurements disagree too: monoclinic ZrO2 has 3.45 J/m² by its heat of solution (Radha et al., 2009), and 1.93 by that of adsorbing water (Drazin and Castro, 2015). r²SCAN+rVV10's shifts of the outer atoms, against 18 from diffraction on TiO2, Al2O3, MgO and ZnO: 64% off on average (our mark is 40%), and 12 are too large in size; 16 of 18 have the right sign. This missed our marks. A search with twice the effort, from another seed, found a lower form, by over 0.02 J/m², in 0 of 40 bare films that keep their phase. The largest gain was 0.00 J/m², or 0% of their mean surface energy. The records give the forms so found, but a film with no such start may have missed as much."], "members": [{"member": "1×1", "r²SCAN+rVV10": 168.5, "r²SCAN": 94.4, "PBEsol": 57.0, "LDA": 124.7, "one-shot HSE06": 28.4, "HSE06": 29.5}, {"member": "2×1", "r²SCAN+rVV10": 168.4, "r²SCAN": 94.3, "PBEsol": 57.0, "LDA": 124.7, "one-shot HSE06": 27.7}], "agreement": {"margin": 3.0, "all methods": {"on_each_member's_sign": {"agree": 2, "disagree": 0}, "on_each_pair's_order": {"agree": 0, "disagree": 0, "too_close_to_tell": 1}}, "r²SCAN against r²SCAN+rVV10": {"on_each_member's_sign": {"agree": 2, "disagree": 0}, "on_each_pair's_order": {"agree": 0, "disagree": 0, "too_close_to_tell": 1}, "mean_difference": -74.1, "mean_absolute_difference_as_percent_of_the_mean_size": 44.0, "mean_absolute_difference_in_changes_between_members_as_percent_of_their_mean_size": null}, "PBEsol against r²SCAN+rVV10": {"on_each_member's_sign": {"agree": 2, "disagree": 0}, "on_each_pair's_order": {"agree": 0, "disagree": 0, "too_close_to_tell": 1}, "mean_difference": -111.0, "mean_absolute_difference_as_percent_of_the_mean_size": 66.2, "mean_absolute_difference_in_changes_between_members_as_percent_of_their_mean_size": null}, "LDA against r²SCAN+rVV10": {"on_each_member's_sign": {"agree": 2, "disagree": 0}, "on_each_pair's_order": {"agree": 0, "disagree": 0, "too_close_to_tell": 1}, "mean_difference": -43.8, "mean_absolute_difference_as_percent_of_the_mean_size": 26.0, "mean_absolute_difference_in_changes_between_members_as_percent_of_their_mean_size": null}, "one-shot HSE06 against r²SCAN+rVV10": {"on_each_member's_sign": {"agree": 2, "disagree": 0}, "on_each_pair's_order": {"agree": 0, "disagree": 0, "too_close_to_tell": 1}, "mean_difference": -140.0, "mean_absolute_difference_as_percent_of_the_mean_size": 83.3, "mean_absolute_difference_in_changes_between_members_as_percent_of_their_mean_size": null}}}, {"quantity": "the film's gap, in eV", "methods_and_checks": ["Single points, in VASP unless another code is named, on r²SCAN+rVV10 structures that the learned potential PET-MAD searched, at 0 K with static nuclei. One-shot HSE06 is HSE06's energy and levels on r²SCAN+rVV10's orbitals, without self-consistency. The crystals' ionisation energies in HSE06, one-shot or self-consistent, against 9 from photoemission on oxides and GaN: 7% off on average (our mark is 10%), and 3 are too large in size; the changes between them are 71% off (mark 50%), and 24 of 27 go the right way. This missed our marks. A search with twice the effort, from another seed, found a lower form, by over 0.02 J/m², in 0 of 40 bare films that keep their phase. The largest gain was 0.00 J/m², or 0% of their mean surface energy. The records give the forms so found, but a film with no such start may have missed as much. One-shot gaps are wider than self-consistent ones by 10% in TiO2, 32% in CeO2, and within 5% of them in our other compounds that had both."], "members": [{"member": "1×1", "r²SCAN+rVV10": 2.6, "one-shot HSE06": 4.11, "HSE06": 3.72}, {"member": "2×1", "r²SCAN+rVV10": 2.6, "one-shot HSE06": 4.11}], "agreement": {"margin": 0.05, "all methods": {"on_each_member's_sign": {"agree": 2, "disagree": 0}, "on_each_pair's_order": {"agree": 0, "disagree": 0, "too_close_to_tell": 1}}, "one-shot HSE06 against r²SCAN+rVV10": {"on_each_member's_sign": {"agree": 2, "disagree": 0}, "on_each_pair's_order": {"agree": 0, "disagree": 0, "too_close_to_tell": 1}, "mean_difference": 1.51, "mean_absolute_difference_as_percent_of_the_mean_size": 58.1, "mean_absolute_difference_in_changes_between_members_as_percent_of_their_mean_size": null}}}, {"quantity": "the crystal's ionisation energy through the film's faces, as their mean, in eV", "methods_and_checks": ["Single points, in VASP unless another code is named, on r²SCAN+rVV10 structures that the learned potential PET-MAD searched, at 0 K with static nuclei. One-shot HSE06 is HSE06's energy and levels on r²SCAN+rVV10's orbitals, without self-consistency. The crystals' ionisation energies in HSE06, one-shot or self-consistent, against 9 from photoemission on oxides and GaN: 7% off on average (our mark is 10%), and 3 are too large in size; the changes between them are 71% off (mark 50%), and 24 of 27 go the right way. This missed our marks. A search with twice the effort, from another seed, found a lower form, by over 0.02 J/m², in 0 of 40 bare films that keep their phase. The largest gain was 0.00 J/m², or 0% of their mean surface energy. The records give the forms so found, but a film with no such start may have missed as much. One-shot gaps are wider than self-consistent ones by 10% in TiO2, 32% in CeO2, and within 5% of them in our other compounds that had both."], "members": [{"member": "1×1", "r²SCAN+rVV10": 7.74, "one-shot HSE06": 8.43, "HSE06": 8.47}, {"member": "2×1", "r²SCAN+rVV10": 7.74, "one-shot HSE06": 8.44}], "agreement": {"margin": 0.05, "all methods": {"on_each_member's_sign": {"agree": 2, "disagree": 0}, "on_each_pair's_order": {"agree": 0, "disagree": 0, "too_close_to_tell": 1}}, "one-shot HSE06 against r²SCAN+rVV10": {"on_each_member's_sign": {"agree": 2, "disagree": 0}, "on_each_pair's_order": {"agree": 0, "disagree": 0, "too_close_to_tell": 1}, "mean_difference": 0.695, "mean_absolute_difference_as_percent_of_the_mean_size": 9.0, "mean_absolute_difference_in_changes_between_members_as_percent_of_their_mean_size": null}}}, {"quantity": "the mean surface stress, in N/m", "methods_and_checks": ["Single points, in VASP unless another code is named, on r²SCAN+rVV10 structures that the learned potential PET-MAD searched, at 0 K with static nuclei. One-shot HSE06 is HSE06's energy and levels on r²SCAN+rVV10's orbitals, without self-consistency. It hasn't been checked against measurements. A search with twice the effort, from another seed, found a lower form, by over 0.02 J/m², in 0 of 40 bare films that keep their phase. The largest gain was 0.00 J/m², or 0% of their mean surface energy. The records give the forms so found, but a film with no such start may have missed as much."], "members": [{"member": "1×1", "r²SCAN+rVV10": 1.4}, {"member": "2×1", "r²SCAN+rVV10": 1.39}]}]}